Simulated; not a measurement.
{"formula": "Sc6AsS4", "space_group": "Cmcm", "property": "relaxed structure and formation energy", "method": {"name": "r²SCAN", "program": "dft", "known_error": "On compounds other than oxides and halides in our tests, it missed measured formation enthalpies by 0.06 eV per atom and volumes by 1.6% on average. Its competing phases and elements may have used any of our builds. Put on one zero, their energies agreed within 0.13 meV per atom in nine of ten, but about one magnetic run in fifty ended in another state."}, "notes": ["A learned potential took the relaxation's first steps, and DFT finished it. No distortion of lower symmetry was looked for, except any that an order of spins or orbitals brings, so the crystal may be unstable against one.", "The hull is built from a list of measured and predicted phases of these elements, in the same method. Most of those were relaxed by a learned potential and then loosely by DFT, which in a few left the potential's cell as it was.", "In our tests the cohesive energies of 22 transition metals missed by 0.4 eV per atom on average, and a compound carries its elements' errors in proportion.", "The states at the Fermi level are averaged over about 0.1 eV.", "A label such as Sc1 counts that element's sites, in the structure's order.", "The formation energy is relative to hcp Sc (ferromagnetic in r²SCAN, unlike the real metal; the moments lower that metal by about 40 meV per Sc atom), black As (not its usual form) and orthorhombic S₈.", "Our list of phases has no other structure of this formula, so none was compared."], "structure": {"cell": {"a": 3.679, "b": 12.037, "c": 18.433}, "sites": [["Sc", "4a", 0, 0, 0], ["Sc", "4c", 0, 0.1661, 0.25], ["Sc", "8f", 0, 0.2726, 0.5921], ["Sc", "8f", 0, 0.4494, 0.1648], ["As", "4c", 0, 0.8287, 0.25], ["S", "8f", 0, 0.0862, 0.1258], ["S", "8f", 0, 0.3595, 0.0398]], "relaxed_in": "r²SCAN", "before_relaxation": {"source": "a calculated one from the Alexandria database", "space_group": "Cmcm", "cell": {"a": 3.689, "b": 12.038, "c": 18.516}, "sites": [["Sc", "4a", 0, 0, 0], ["Sc", "4c", 0, 0.1651, 0.25], ["Sc", "8f", 0, 0.2748, 0.5901], ["Sc", "8f", 0, 0.4487, 0.1642], ["As", "4c", 0, 0.8293, 0.25], ["S", "8f", 0, 0.086, 0.1259], ["S", "8f", 0, 0.3593, 0.04]]}}, "values": {"formation_energy_eV_per_atom": -1.833, "energy_above_hull_meV_per_atom": 13, "cohesive_energy_eV_per_atom": 5.37, "band_gap_eV": 0.0, "states_at_fermi_level_per_eV_per_atom": 0.63, "unenhanced_sommerfeld_coefficient_mJ_per_K2_per_mol_of_atoms": 1.47, "density_g_per_cm3": 3.85, "volume_Å3_per_atom": 18.55, "magnetic_order": "none", "dimensions_of_bonding": 3, "is_polar": false, "nearest_neighbours_Å": {"Sc–S": 2.48, "Sc–As": 2.69}, "neighbours": {"Sc1": "6 S (2 at 2.54 and 4 at 2.60 Å) and 12 Sc at 3.60 to 3.71 Å [ScS₆ octahedron]", "Sc2": "2 S at 2.48 Å, 2 As at 2.69 Å and 12 Sc at 3.52 to 3.75 Å", "Sc3": "5 S (2 at 2.58, 2 at 2.62 and 1 at 2.65 Å), 1 As at 3.16 Å and 10 Sc at 3.51 to 3.71 Å [ScS₅As octahedron, angles 84 to 96°]", "Sc4": "3 S (1 at 2.54 and 2 at 2.57 Å), 2 As at 2.82 Å and 11 Sc at 3.14 to 3.75 Å", "As": "8 Sc (2 at 2.69, 4 at 2.82 and 2 at 3.16 Å)", "S1": "6 Sc at 2.48 to 2.58 Å", "S2": "6 Sc at 2.54 to 2.65 Å"}, "lowest_mixture_of_other_formulas": [{"formula": "ScS", "space_group": "P6_3/mmc", "share_of_atoms": 0.727, "formation_energy_eV_per_atom": -2.123, "structure_is_by_analogy": true}, {"formula": "Sc7As3", "space_group": "I4/mcm", "share_of_atoms": 0.151, "formation_energy_eV_per_atom": -0.996, "structure_is_from": "the Materials Project"}, {"formula": "Sc5As3", "space_group": "Pnma", "share_of_atoms": 0.121, "formation_energy_eV_per_atom": -1.244, "structure_is_from": "the Materials Project"}], "energy_above_that_mixture_meV_per_atom": 13}, "notes_on_the_results": {"notes": ["Through its 0 to 2 As and 2 to 6 S, each Sc shares edges with 6 to 12 Sc, and corners with 6 to 12 Sc (Sc–S/As–Sc 86 to 179°).", "The relaxed crystal is itself among the listed phases, one from Alexandria.", "No lower state came from starting with parallel or opposed spins."]}, "run_times": {"relaxation_and_ground_state": ["The learned potential PET-MAD, first guess at the structure, which DFT may not use (22 atoms): 12 s on 4 vCPUs (Intel Xeon).", "r²SCAN single point, 2 runs (22 atoms): 22 s (80 k-points, light settings) and 73 s (24 k-points, spin-polarised) on 4 vCPUs (AMD EPYC).", "r²SCAN single point, 12 runs: from 18 s (22 atoms, 80 k-points, spin-polarised, light settings) to 51 s (44 atoms, 40 k-points, spin-polarised, light settings) on 16 vCPUs (AMD EPYC), summing to 6.2 min.", "r²SCAN relaxation (22 atoms, 90 k-points, 6 steps): 31 s on 16 vCPUs (AMD EPYC).", "r²SCAN single point with band energies (22 atoms, 216 k-points, bands at 126 k-points): 43 s on 16 vCPUs (AMD EPYC).", "Together these used 2.1 vCPU-hours."]}}